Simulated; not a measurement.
{"formula": "C4H13GaN2", "space_group": "P-1", "property": "electric field gradients and quadrupole couplings", "method": {"name": "r²SCAN+rVV10", "program": "dft", "known_error": "In our tests on 74 crystals, 83 quadrupole couplings of various elements lay typically 10% from the measured ones, and within 25% four times in five, though small ones can be far off."}, "notes": ["The gradients are for atoms at rest. Vzz is the tensor's principal value of largest size. A coupling is the size of eQVzz/h, for the isotope's tabulated quadrupole moment Q (Stone, IAEA, INDC(NDS)-0833, 2021). A site's number counts its element's sites in the structure's order.", "Our tests had no ²H, and no ¹⁴N in a molecule. Where water or a CH₃, NH₃ or NH₄ group turns, a measured coupling is an average, and can be far smaller.", "The remaining notes are on the crystal's structure and ground state.", "Another structure of this formula may hold other molecules, as an isomer does, and then isn't a form of the same compound.", "In a crystal of molecules, the gap in r²SCAN+rVV10 was typically 35 to 45% narrower than by G₀W₀ in our tests."], "caution": "Some of these results are doubtful; see the notes after them.", "values": {"sites": {"N1": {"Vzz_1e21_V_per_m2": -13.1, "asymmetry": 0.44, "isotope": "14N", "quadrupole_coupling_size_MHz": 6.46, "highest_NQR_line_MHz": 5.56}, "N2": {"Vzz_1e21_V_per_m2": 8.75, "asymmetry": 0.88, "isotope": "14N", "quadrupole_coupling_size_MHz": 4.32, "highest_NQR_line_MHz": 4.19}, "H1": {"Vzz_1e21_V_per_m2": 2.79, "asymmetry": 0.05, "isotope": "2H", "quadrupole_coupling_size_MHz": 0.193, "highest_NQR_line_MHz": 0.147}, "H2": {"Vzz_1e21_V_per_m2": 2.93, "asymmetry": 0.04, "isotope": "2H", "quadrupole_coupling_size_MHz": 0.202, "highest_NQR_line_MHz": 0.154}, "H3": {"Vzz_1e21_V_per_m2": 2.93, "asymmetry": 0.04, "isotope": "2H", "quadrupole_coupling_size_MHz": 0.202, "highest_NQR_line_MHz": 0.154}, "H4": {"Vzz_1e21_V_per_m2": 2.79, "asymmetry": 0.06, "isotope": "2H", "quadrupole_coupling_size_MHz": 0.193, "highest_NQR_line_MHz": 0.148}, "H5": {"Vzz_1e21_V_per_m2": 2.73, "asymmetry": 0.05, "isotope": "2H", "quadrupole_coupling_size_MHz": 0.189, "highest_NQR_line_MHz": 0.144}, "H6": {"Vzz_1e21_V_per_m2": 2.74, "asymmetry": 0.05, "isotope": "2H", "quadrupole_coupling_size_MHz": 0.189, "highest_NQR_line_MHz": 0.144}, "H7": {"Vzz_1e21_V_per_m2": 3.3, "asymmetry": 0.16, "isotope": "2H", "quadrupole_coupling_size_MHz": 0.228, "highest_NQR_line_MHz": 0.18}, "H8": {"Vzz_1e21_V_per_m2": 2.87, "asymmetry": 0.04, "isotope": "2H", "quadrupole_coupling_size_MHz": 0.198, "highest_NQR_line_MHz": 0.151}, "H9": {"Vzz_1e21_V_per_m2": 2.87, "asymmetry": 0.04, "isotope": "2H", "quadrupole_coupling_size_MHz": 0.199, "highest_NQR_line_MHz": 0.151}, "H10": {"Vzz_1e21_V_per_m2": 2.89, "asymmetry": 0.05, "isotope": "2H", "quadrupole_coupling_size_MHz": 0.2, "highest_NQR_line_MHz": 0.152}, "H11": {"Vzz_1e21_V_per_m2": 2.9, "asymmetry": 0.04, "isotope": "2H", "quadrupole_coupling_size_MHz": 0.2, "highest_NQR_line_MHz": 0.152}, "H12": {"Vzz_1e21_V_per_m2": 2.59, "asymmetry": 0.07, "isotope": "2H", "quadrupole_coupling_size_MHz": 0.179, "highest_NQR_line_MHz": 0.137}, "H13": {"Vzz_1e21_V_per_m2": 2.57, "asymmetry": 0.07, "isotope": "2H", "quadrupole_coupling_size_MHz": 0.177, "highest_NQR_line_MHz": 0.136}, "Ga": {"Vzz_1e21_V_per_m2": -17.4, "asymmetry": 0.59, "Vzz_axis": "at 23° to its shortest bond (to C)", "isotope": "69Ga", "quadrupole_coupling_size_MHz": 72.0, "highest_NQR_line_MHz": 38.0}, "C1": {"Vzz_1e21_V_per_m2": -1.01, "asymmetry": 0.14}, "C2": {"Vzz_1e21_V_per_m2": 2.32, "asymmetry": 0.26}, "C3": {"Vzz_1e21_V_per_m2": -0.92, "asymmetry": 0.06}, "C4": {"Vzz_1e21_V_per_m2": 2.27, "asymmetry": 0.21}}}, "structure": {"cell": {"a": 6.48, "b": 7.774, "c": 8.055, "alpha": 113.5, "beta": 95.97, "gamma": 105.91}, "sites": [["N", "2i", 0.1262, 0.0295, 0.3298], ["N", "2i", 0.1514, 0.0366, 0.1568], ["H", "2i", 0.099, 0.7292, 0.2356], ["H", "2i", 0.1544, 0.6466, 0.6287], ["H", "2i", 0.2005, 0.4924, 0.9993], ["H", "2i", 0.1966, 0.3384, 0.4746], ["H", "2i", 0.1939, 0.8791, 0.4802], ["H", "2i", 0.2393, 0.2186, 0.6152], ["H", "2i", 0.3177, 0.0811, 0.1616], ["H", "2i", 0.3293, 0.695, 0.8374], ["H", "2i", 0.3176, 0.895, 0.7864], ["H", "2i", 0.3364, 0.3169, 0.9559], ["H", "2i", 0.3753, 0.4983, 0.1857], ["H", "2i", 0.3761, 0.9003, 0.3318], ["H", "2i", 0.4335, 0.2651, 0.4822], ["Ga", "2i", 0.0115, 0.2089, 0.0871], ["C", "2i", 0.2195, 0.7506, 0.7766], ["C", "2i", 0.2037, 0.8761, 0.3447], ["C", "2i", 0.2528, 0.3988, 0.0534], ["C", "2i", 0.2566, 0.2236, 0.4838]], "relaxed_in": "r²SCAN+rVV10", "starting_structure": "a measured one from the Crystallography Open Database"}, "ground_state": {"method": "r²SCAN+rVV10", "program": "dft", "energy_above_hull_meV_per_atom": 174, "magnetic_order": "none"}, "notes_on_the_results": {"notes": ["By Löwdin's projections, Ga's p orbital along the axis of Vzz holds 0.56 electrons, and the two across it 0.40 each on average. These counts move charge from anions to cations, so they compare only between sites with like neighbours, and to about 0.03 electron. In our tests an imbalance of under 0.2 electron followed the gradient poorly.", "Where the asymmetry is near 1, Vzz's sign and axis say little.", "The remaining notes are on the crystal's structure and ground state.", "Its volume ends 10% smaller than in the measured structure from which it began. The calculation leaves out thermal and zero-point expansion.", "Another structure of this formula, one from the Materials Project in space group P-1 too but with its atoms arranged differently, lies 15 meV per atom below the crystal."]}, "run_times": {"this_property": ["r²SCAN+rVV10 single point with electric field gradients (40 atoms, 140 k-points): 18 s on 16 vCPUs (Intel Xeon).", "r²SCAN+rVV10 single point (40 atoms, 140 k-points): 22 s on 16 vCPUs (AMD EPYC).", "Together these used 11 vCPU-minutes."]}}